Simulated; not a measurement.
{"formula": "(I2)(AsF6)", "space_group": "C2/m", "property": "relaxed structure and formation energy", "method": {"name": "r²SCAN+rVV10", "program": "dft", "known_error": "On crystals of molecules or chains in our tests, it missed measured formation enthalpies by 0.07 eV per atom and volumes by 3% on average; but in 131 F-rich crystals, r²SCAN+rVV10, mostly without a U, made every volume smaller than the measured one, by 6% on average. Its competing phases and elements may have used any of our builds. Put on one zero, their energies agreed within 0.13 meV per atom in nine of ten, but about one magnetic run in fifty ended in another state."}, "notes": ["A learned potential took the relaxation's first steps, and DFT finished it. No distortion of lower symmetry was looked for, except any that an order of spins or orbitals brings, so the crystal may be unstable against one.", "The values with spin–orbit coupling rest on a further run, with no atom moved. All the others leave it out.", "The hull is built from a list of measured and predicted phases of these elements, in the same method. Most of those were relaxed by a learned potential and then loosely by DFT, which in a few left the potential's cell as it was.", "The cohesive energy is relative to free atoms, and not to free molecules.", "A label such as F1 counts that element's sites, in the structure's order.", "The formation energy is relative to grey As, solid I₂ and F₂ molecules."], "caution": "Some of these results are doubtful; see the notes after them.", "structure": {"cell": {"a": 11.913, "b": 10.005, "c": 5.933, "beta": 105.22}, "sites": [["As", "4i", 0.1902, 0, 0.44], ["I", "8j", 0.0794, 0.3377, 0.8861], ["F", "4i", 0.0463, 0, 0.2855], ["F", "4i", 0.3389, 0, 0.5806], ["F", "8j", 0.1671, 0.1237, 0.6261], ["F", "8j", 0.2191, 0.1227, 0.2502]], "relaxed_in": "r²SCAN+rVV10", "before_relaxation": {"source": "a calculated one from the Materials Project", "space_group": "C2/m", "cell": {"a": 12.121, "b": 10.079, "c": 5.981, "beta": 103.94}, "sites": [["As", "4i", 0.1932, 0, 0.4407], ["I", "8j", 0.0801, 0.3387, 0.8899], ["F", "4i", 0.0528, 0, 0.2887], ["F", "4i", 0.3384, 0, 0.5782], ["F", "8j", 0.1687, 0.1233, 0.6251], ["F", "8j", 0.2232, 0.1222, 0.2519]]}}, "values": {"formation_energy_eV_per_atom": -1.79, "energy_above_hull_meV_per_atom": 6, "cohesive_energy_eV_per_atom": 3.04, "band_gap_eV": 0.58, "gap_is_direct": false, "least_direct_gap_eV": 0.64, "density_g_per_cm3": 4.31, "volume_Å3_per_atom": 18.95, "magnetic_order": "none", "formation_energy_with_spin_orbit_eV_per_atom": -1.797, "band_gap_with_spin_orbit_eV": 0.63, "least_direct_gap_with_spin_orbit_eV": 0.69, "dimensions_of_bonding": 0, "is_polar": false, "nearest_neighbours_Å": {"As–F": 1.72, "I–I": 2.6}, "neighbours": {"As": "6 F at 1.72 to 1.76 Å [AsF₆ octahedron]", "I": "1 I at 2.60 Å", "F1": "1 As at 1.72 Å", "F2": "1 As at 1.75 Å", "F3": "1 As at 1.73 Å", "F4": "1 As at 1.76 Å"}, "lowest_mixture_of_other_formulas": [{"formula": "(I3)(AsF6)", "space_group": "P-1", "share_of_atoms": 0.556, "formation_energy_eV_per_atom": -1.612, "structure_is_from": "the Materials Project"}, {"formula": "(As2F11)(I2)", "space_group": "C2", "share_of_atoms": 0.37, "formation_energy_eV_per_atom": -1.973, "structure_is_by_analogy": true}, {"formula": "(IF4)(AsF6)", "space_group": "Ibca", "share_of_atoms": 0.074, "formation_energy_eV_per_atom": -2.002, "structure_is_by_analogy": true}], "energy_above_that_mixture_meV_per_atom": -15}, "measured": ["Measured: volume 19.58 Å³/atom (diffraction)."], "notes_on_the_results": {"notes": ["With a gap as narrow as this crystal's, r²SCAN+rVV10 can put the wrong valley lowest, as it does in Ge.", "The strongest bonds, judged by their lengths, form separate AsF₆ and I₂ groups, and the shortest contact between those is I–F at 2.76 Å.", "The crystal lies 6 meV per atom above another structure of this formula, one built by analogy with a form of SbI₂F₆, in space group P-1. That structure has a formation energy of −1.796 eV per atom and 18.3 Å³ per atom, and is listed with 18 atoms in its primitive cell. It is made of separate AsF₆ and I₂ groups with the same bonds as the crystal's. On its own mesh of k-points, that structure's gap is 0.5 eV in r²SCAN+rVV10 (a full calculation, which looks between those k-points, may find it up to 1 eV narrower, or closed).", "No moments survive from a start with parallel spins.", "The band gap is indirect, from the zone-boundary point k = (0, 0, 0.5) to a point near k = (0, 0.5, 0.49). The least direct gap lies at the zone-boundary point k = (0, 0, 0.5). Here k is in the reciprocal axes of the conventional cell.", "In our tests on crystals of molecules, so narrow a gap in r²SCAN+rVV10 was typically 25 to 40% narrower than HSE06's, which may itself be too narrow."]}, "run_times": {"relaxation_and_ground_state": ["r²SCAN+rVV10 single point (18 atoms, 30 k-points, spin-polarised): 9 s on 16 vCPUs (AMD EPYC).", "r²SCAN+rVV10 single point (18 atoms, 40 k-points): 13 s on 4 vCPUs (AMD EPYC).", "r²SCAN+rVV10 relaxation, 2 runs (18 atoms): 14 s (147 k-points, 2 steps) and 19 s (60 k-points, 10 steps) on 16 vCPUs (AMD EPYC).", "r²SCAN+rVV10 single point with band energies, 3 runs (18 atoms, 75 k-points): from 10 s (bands at 30 k-points) to 20 s (bands at 119 k-points) on 16 vCPUs (AMD EPYC), summing to 42 s.", "r²SCAN+rVV10+SOC single point with band energies (18 atoms, 40 k-points, bands at 11 k-points): 16 s on 16 vCPUs (AMD EPYC).", "Together these used 28 vCPU-minutes."]}}